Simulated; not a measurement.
{"formula": "C4H22Cl3NdO10", "space_group": "P-1", "property": "orbital make-up of the electronic states", "method": {"name": "r²SCAN+rVV10, with Löwdin's projections of the states", "program": "our DFT code", "known_error": "In our tests on 61 crystals, our DFT code and VASP agreed within 0.05 eV on a centre and 1 point on a share nine times in ten, but another choice of orbitals often changes a share by 10 to 60% of itself, and typically moves a centre by 0.1 eV, or by 0.3 for an early metal's d and 0.7 for a metal's p."}, "notes": ["Our DFT code projects the states on free atoms' orbitals, made orthogonal by Löwdin's method, and our own script averages over energy, so counts and shares are approximate.", "A shell's centre is the mean energy of the middle 80% of its filled states, over all its element's atoms, and its marks are the means around their 10% and 90% points. Its count includes its share of the bonds, so a formally empty shell has one too.", "What a shell has below the lowest energy that is counted, as in the 2s bands of N, O and F, is left out, so its count can be short.", "Energies are from the valence-band top, and states are counted down to −12 eV. A shell may have gaps between its marks, so its centre is a mean and needn't be a level. Weight in a distant band can pull a mark far out, and the centre too.", "The shares of the highest filled and the lowest empty state are means over any states that are degenerate with them. Those within 0.3 eV can differ, since a flatter band nearby can outweigh that state.", "The d shell of Nd is wide enough to take in part of the neighbours' states, so its weight in the filled states can be too high.", "The remaining notes are on the crystal's structure and ground state.", "Nd is calculated as trivalent, with its 4f electrons held in the core, so their moment and levels are left out. Its PAW file is pslibrary's, regenerated with an added f projector that was set by agreement with VASP.", "The gap in r²SCAN+rVV10 is usually too narrow, but the 4f levels that are left out, above all Pr's and Tb's, can really lie inside a wide gap, and make the real one narrower still."], "caution": "Some of these results are doubtful; see the notes after them.", "structure": {"cell": {"a": 7.385, "b": 10.056, "c": 10.212, "alpha": 85.46, "beta": 85.24, "gamma": 79.17}, "sites": [["Nd", "2i", 0.2351, 0.2423, 0.2548], ["H", "2i", 0.0229, 0.2578, 0.5333], ["H", "2i", 0.0699, 0.4297, 0.6291], ["H", "2i", 0.0874, 0.5368, 0.8483], ["H", "2i", 0.0762, 0.7997, 0.2547], ["H", "2i", 0.1313, 0.7783, 0.8607], ["H", "2i", 0.095, 0.5189, 0.119], ["H", "2i", 0.1186, 0.1404, 0.6834], ["H", "2i", 0.1049, 0.9787, 0.3781], ["H", "2i", 0.0959, 0.2318, 0.9816], ["H", "2i", 0.1287, -0.0001, 0.069], ["H", "2i", 0.1848, 0.8125, 0.7123], ["H", "2i", 0.2178, 0.0234, 0.9034], ["H", "2i", 0.274, 0.5828, 0.4964], ["H", "2i", 0.263, 0.995, 0.4632], ["H", "2i", 0.3756, 0.4094, 0.5264], ["H", "2i", 0.3951, 0.5028, 0.2982], ["H", "2i", 0.3577, 0.2466, 0.7301], ["H", "2i", 0.4148, 0.1663, 0.6036], ["H", "2i", 0.4347, 0.8707, 0.0589], ["H", "2i", 0.4864, 1.0348, 0.7719], ["H", "2i", 0.4337, 0.3531, 0.0078], ["H", "2i", 0.4709, 0.5941, 0.881], ["C", "2i", 0.0802, 0.4449, 0.5216], ["C", "2i", 0.2327, 0.043, 0.0054], ["C", "2i", 0.2673, 0.4788, 0.4759], ["C", "2i", 0.4224, 0.981, 0.048], ["O", "2i", 0.0131, 0.844, 0.333], ["O", "2i", 0.0466, 0.4347, 0.1409], ["O", "2i", 0.0677, 0.3214, 0.4642], ["O", "2i", 0.0794, 0.8099, 0.7762], ["O", "2i", 0.1701, 0.0468, 0.4077], ["O", "2i", 0.2114, 0.1857, 0.0206], ["O", "2i", 0.2913, 0.4616, 0.3374], ["O", "2i", 0.3536, 0.1602, 0.6924], ["O", "2i", 0.4338, 0.0336, 0.1727], ["O", "2i", 0.4515, 0.3414, 0.102], ["Cl", "2i", 0.1637, 0.7116, 0.0767], ["Cl", "2i", 0.3664, 0.4345, 0.8038], ["Cl", "2i", 0.4413, 0.8304, 0.5879]], "relaxed_in": "r²SCAN+rVV10", "starting_structure": "a measured one from the Crystallography Open Database"}, "values": {"filled_shells": {"Nd 5d": {"electrons_per_atom": 1.1, "centre_eV": -3.39, "lower_mark_eV": -6.1, "upper_mark_eV": -1.2}, "H 1s": {"electrons_per_atom": 0.5, "centre_eV": -5.82, "lower_mark_eV": -8.4, "upper_mark_eV": -1.6}, "C 2p": {"electrons_per_atom": 2.6, "centre_eV": -4.83, "lower_mark_eV": -8.3, "upper_mark_eV": -1.3}, "O 2p": {"electrons_per_atom": 4.9, "centre_eV": -3.88, "lower_mark_eV": -7.5, "upper_mark_eV": -1.0}, "Cl 3p": {"electrons_per_atom": 5.6, "centre_eV": -0.81, "lower_mark_eV": -1.9, "upper_mark_eV": -0.3}}, "shares_within_0.3_eV_of_the_valence_band_top_percent": {"Cl 3p": 53, "O 2p": 32, "C 2p": 10, "H 1s": 4, "the rest": 1}, "shares_within_0.3_eV_of_the_conduction_band_bottom_percent": {"H 1s": 48, "C 2p": 6, "O 2p": 2, "Nd 5d": 2, "Cl 3p": 1, "the rest": 40}, "shares_of_the_highest_filled_state_percent": {"O 2p": 48, "Cl 3p": 24, "C 2p": 21, "H 1s": 5, "the rest": 1}, "shares_of_the_lowest_empty_state_percent": {"H 1s": 48, "C 2p": 6, "Nd 5d": 2, "O 2p": 2, "the rest": 42}}, "ground_state": {"method": "r²SCAN+rVV10", "program": "our DFT code", "energy_above_hull_meV_per_atom": 67, "magnetic_order_without_4f_moments": "none"}, "notes_on_the_results": {"notes": ["The rest of the states lies in shells that aren't named, such as most elements' outer s, or in no orbital, as between the atoms. At the conduction-band bottom it is so large that the named shells are a poor description. Most metals' empty p shells aren't projected on, so their neighbours' counts and shares take in part of that weight."]}, "run_times": {"this_property": ["Our DFT code, r²SCAN+rVV10 single point with density of states (80 atoms, 36 k-points, 288-point k-mesh for the density of states): 4.0 min on 16 vCPUs (AMD EPYC)."]}}